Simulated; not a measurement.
{"formula": "Hg3CdS4", "space_group": "I-42m", "property": "core-level shift in X-ray photoemission", "of": {"line": "Hg 4f", "reference": "mercury, in space group 166"}, "method": {"name": "r²SCAN without spin–orbit coupling, with a core electron taken out of one atom in a supercell of 64 atoms, and the valence electrons relaxed (ΔSCF). Our own script subtracts the reference crystal's result", "program": "VASP 6.6.1, with our DFT code and pydefect 0.10.1 for a charged supercell's images", "known_error": "In our tests on 31 lines of mostly covalent crystals with a gap and no oxygen or halogen, it missed the measured shifts by 0.3 eV on average, usually too high, and by about 0.9 in diamond, AlN and ZnS, while in ionic oxides most shifts were about 1 eV too high."}, "notes": ["The hole leaves the supercell charged. The screening part includes a correction of +0.18 eV for its periodic images, with the electrons' permittivity of 9.5 to 9.6 that our DFT code gives in r²SCAN.", "Counted from the valence band's top, as the known error's measurements of such crystals are too, a shift tells as much of that top as of the atom's charge. Counted from the Fermi level, as most spectra are, the line would lie higher by up to that top's real distance from the conduction band. The top is r²SCAN's, whose error differs between kinds of state, so a small shift between two crystals with unlike tops may be the functional's.", "The sites of Hg are numbered as the structure lists them, and a value without a site is the mean over its atoms.", "A positive shift is a higher binding energy than the reference's. The initial-state part is from the level's depth in the ground state, and the screening part is positive where the hole is screened less well than in the reference. Satellites, vibrations and surfaces are left out.", "The level's depth is from the crystal's own cell, and the screening part from two runs of the supercell with the same settings, with the hole and without. There the hole's atom is a species of its own, and the others may have softer PAW files.", "The reference was calculated at its measured structure.", "The remaining notes are on the crystal's structure and ground state.", "The ground state's two gaps alone don't show whether spin–orbit coupling has inverted the bands."], "caution": "The crystal's structure or ground state is in some doubt; see the notes after the results.", "structure": {"cell": {"a": 5.883, "c": 11.767}, "sites": [["Hg", "2a", 0, 0, 0], ["Hg", "4d", 0, 0.5, 0.25], ["Cd", "2b", 0, 0, 0.5], ["S", "8i", 0.2484, 0.2484, 0.3758]], "relaxed_in": "r²SCAN+rVV10", "starting_structure": "a calculated one from the Alexandria database"}, "values": {"binding_energy_from_the_valence_band_top_eV": 99.3, "binding_energy_shift_eV": -0.6, "initial_state_part_eV": -1.2, "screening_part_eV": 0.59, "binding_energy_from_the_valence_band_top_by_site_eV": {"Hg1": 99.3, "Hg2": 99.3}, "binding_energy_shift_by_site_eV": {"Hg1": -0.6, "Hg2": -0.6}, "initial_state_part_by_site_eV": {"Hg1": -1.2, "Hg2": -1.2}, "screening_part_by_site_eV": {"Hg1": 0.6, "Hg2": 0.59}, "counted_from": "the valence band's top", "reference_counted_from": "the Fermi level"}, "ground_state": {"method": "r²SCAN+rVV10", "program": "our DFT code", "energy_above_hull_meV_per_atom": 35, "magnetic_order": "none"}, "notes_on_the_results": {"notes": ["The remaining notes are on the crystal's structure and ground state.", "In r²SCAN+rVV10, a gap as narrow as this crystal's is often half the real one, or less."]}, "run_times": {"this_property": ["Our DFT code, r²SCAN DFPT permittivity and Born charges with their ground state (8 atoms, 147 k-points, 9×9×9 k-mesh for the density and further k-points of its own for the field's response): 63 s on 16 vCPUs (AMD EPYC).", "pydefect, image-charge correction: 2 s on 4 vCPUs (Intel Xeon).", "Its runs, timed or not, include those on its reference."]}}